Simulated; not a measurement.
{"material": "amorphous SiO₂/largely crystalline HfO₂ with an oxide layer of 75% Th and 25% Ge", "family": "dipole layers between amorphous silica and largely crystalline hafnia", "design": {"dopant": "Ge", "codopant": "Th", "share": 75}, "added_cations_1e14_per_cm2": {"Ge": 1.81, "Th": 5.44}, "method": "Learned potentials made this structure. NEP89 quenched the two films, and PET-MAD relaxed them, and then, with every mass set to 25 u, melted the middle of the stack at 5000 K, held it at 3200 K for 4.5 ps, cooled it to 1400 K in 9 ps and then to 100 K, and relaxed it. r²SCAN at 500 eV (PAW, Γ point, dipole correction) then relaxed it for up to 12 steps, towards 0.12 eV/Å. Atoms tagged 0 stayed where the potentials put them, and those tagged 2 moved as one body. The undoped stacks' and crystalline oxides' values were calculated beforehand in the DFT code, with the same PAW files. A threshold shift is the vacuum step of a blank, which is the same stack with a layer of HfO₂, less this stack's.", "check_against_measurements": "This method missed its check: for six elements, differences between mean shifts were 0.32 V off, where 0.25 was allowed and predicting no change gives 0.44. That supports a large change's direction, and not its size. The other quantities are unchecked. No measured shift was compared for Ge. No measured shift was compared for Th.", "limits": "There is no silicon channel, gate metal or fixed charge, and the layer was put at the interface by hand. The potentials have no explicit long-range electrostatics. PET-MAD's energies favour large dipoles more than r²SCAN's do, so it probably exaggerates differences between layers. The slab's free faces can set its gap. The melt's height is fixed by an assumed volume for each oxide, which the added thickness mostly repeats.", "note": "This is one small glass. Its step scatters from glass to glass by 0.6 to 1.2 V, depending on the layer, so only the mean of many is a prediction. A state's shares are as the DFT code divides it among the atoms, and another division would give other shares.", "zero_of_the_shifts": "The blank only adds HfO₂ to HfO₂, which should shift nothing, yet its vacuum step lies 0.26 ± 0.05 V from that of the stack with no layer, for an unknown cause. So the zero of these shifts is unsure by about that much, and those from the blank were mostly more negative than the measured ones.", "threshold_shift_of_all_cells_V": {"mean": -0.305, "standard_error": 0.062, "cells": 126, "mean_from_the_stack_with_no_layer": -0.036}, "r2SCAN": {"vacuum_step_hafnia_less_silica_eV": -1.954, "slab_gap_eV": 3.904, "highest_filled_state_shares": {"Si": 0.01, "O": 0.95, "Hf": 0.02, "Th": 0.02, "Ge": 0.0}, "lowest_empty_state_shares": {"Si": 0.0, "O": 0.4, "Hf": 0.6, "Th": 0.0, "Ge": 0.0}, "threshold_shift_V": 0.446, "largest_force_left_eV_per_angstrom": 0.098, "dopants": {"Ge": {"effective_coordination_number": 3.96, "oxygen_bond_angstrom": 1.754, "share_of_its_oxygens_on_Si": 0.5, "share_of_its_oxygens_on_Hf": 0.25}, "Th": {"effective_coordination_number": 6.38, "oxygen_bond_angstrom": 2.389, "share_of_its_oxygens_on_Si": 0.22, "share_of_its_oxygens_on_Hf": 0.78}}, "Si_O_Si_bridges": 41, "oxygens_on_one_Si": 14, "O_O_bonds": 0}, "structure_from_the_learned_potentials": {"cell_angstrom": [10.5, 10.5, 30.0], "elements": "Si O O O O O O Si O Si O O Si O Si Si O O O O O O O Si O Si Si Si O Si O O Si O Si O O O Si Si O O O O O O Si Si O O O O O O Si Si O O O O O Si Si O O O O Si O Si O Si O Hf Hf O Hf Hf Hf O O Hf Hf O O Hf Hf O Hf O O O O O O O Hf O Hf Hf O O O Hf O O O O O O Hf O O Hf O O O Hf O O O Hf O O O Hf O Hf O O O O O O O Hf Hf O Hf Hf O O O O O O O O O O Th Th Th O O O Th O O Th O O Ge O Th O Ge O", "tags": "000101010101000101100110101010011100000101101001111000110010110010111110122221212221221211212122211112212211221111111222222112211121212112212111111111111111111111111111", "positions_angstrom": [[4.192, 7.309, 6.41], [10.113, 2.678, 7.086], [5.676, 0.878, 5.288], [9.414, 10.283, 15.517], [7.445, 2.252, 6.794], [3.305, 4.982, 12.145], [2.158, 2.069, 6.565], [5.601, 10.047, 11.088], [2.629, 6.923, 6.183], [8.981, 5.574, 11.328], [1.363, 6.406, 8.511], [10.074, 6.462, 10.577], [7.486, 5.762, 8.745], [6.693, 7.176, 8.632], [5.198, 10.013, 6.107], [8.282, 0.302, 9.92], [8.448, 8.192, 6.544], [7.832, 5.184, 10.217], [0.722, 0.915, 10.117], [10.499, 6.681, 6.143], [5.989, 3.708, 5.42], [2.532, 2.369, 11.182], [0.535, 8.737, 9.655], [3.377, 1.341, 7.36], [2.065, 6.95, 10.878], [1.363, 6.176, 6.883], [9.624, 3.953, 13.734], [5.959, 2.256, 6.17], [4.506, 2.611, 12.775], [1.162, 3.162, 7.246], [6.44, 9.789, 7.128], [7.914, 8.542, 17.289], [0.853, 7.149, 9.857], [9.287, 10.317, 11.088], [8.837, 1.728, 7.391], [5.156, 6.067, 6.051], [8.263, 9.516, 8.947], [6.666, 4.734, 7.79], [5.213, 7.354, 9.248], [0.687, 6.202, 15.494], [4.788, 8.552, 5.504], [4.445, 0.647, 10.888], [4.572, 6.312, 10.298], [4.737, 2.256, 7.27], [6.869, 0.439, 10.639], [1.644, 3.34, 8.802], [6.424, 5.077, 6.196], [5.462, 9.812, 14.28], [7.996, 4.036, 14.072], [4.395, 4.472, 14.555], [8.187, 6.413, 12.499], [8.926, 6.031, 8.061], [8.643, 1.626, 8.998], [3.774, 10.405, 6.776], [3.619, 1.467, 11.998], [4.473, 4.22, 12.95], [4.245, 7.67, 8.008], [7.83, 5.786, 5.696], [5.359, 8.732, 10.183], [1.404, 4.589, 6.56], [7.452, 1.117, 16.837], [0.328, 9.958, 10.744], [8.938, 6.659, 6.551], [8.978, 0.225, 6.779], [2.22, 7.318, 19.604], [2.813, 1.052, 8.858], [1.76, 5.23, 16.3], [1.88, 1.986, 9.76], [9.68, 4.314, 12.116], [3.455, 6.482, 11.512], [9.676, 7.432, 19.803], [8.029, 9.513, 7.336], [4.858, 1.559, 17.692], [9.569, 1.592, 24.285], [4.321, 9.425, 23.184], [0.822, 7.986, 24.708], [6.07, 1.59, 24.286], [9.534, 5.531, 20.422], [9.569, 6.841, 24.284], [4.226, 9.601, 21.11], [2.571, 8.309, 22.892], [7.819, 9.428, 23.187], [2.57, 6.838, 24.281], [2.969, 8.035, 17.153], [0.817, 5.546, 24.651], [0.82, 4.175, 23.182], [1.814, 3.425, 17.342], [7.815, 5.548, 24.658], [2.713, 0.458, 20.441], [4.285, 4.268, 21.024], [7.821, 2.74, 24.711], [6.551, 6.301, 14.977], [6.07, 3.061, 22.896], [1.036, 10.457, 17.329], [7.821, 7.99, 24.712], [4.319, 7.986, 24.71], [7.819, 4.178, 23.185], [9.363, 9.922, 18.946], [7.913, 8.535, 19.36], [5.963, 0.238, 20.604], [4.498, 1.591, 20.52], [2.57, 3.058, 22.89], [4.318, 2.737, 24.71], [4.23, 8.02, 18.895], [7.815, 0.299, 24.66], [9.558, 0.339, 22.7], [2.45, 1.905, 18.911], [5.872, 4.899, 12.478], [0.822, 2.737, 24.709], [2.566, 0.334, 22.699], [2.669, 5.632, 20.564], [2.615, 4.447, 19.004], [9.219, 4.885, 18.554], [4.24, 3.053, 19.069], [10.023, 2.23, 19.878], [1.027, 9.425, 12.083], [5.277, 6.878, 17.442], [0.821, 9.425, 23.183], [9.569, 8.313, 22.896], [6.065, 0.338, 22.7], [0.817, 0.296, 24.653], [4.32, 4.176, 23.183], [2.567, 5.584, 22.698], [10.464, 2.613, 17.022], [5.948, 9.259, 19.156], [6.07, 6.838, 24.284], [6.064, 5.587, 22.698], [6.092, 5.29, 20.51], [0.872, 10.085, 20.855], [7.8, 9.549, 21.107], [4.32, 0.295, 24.655], [1.708, 7.198, 14.672], [6.071, 8.311, 22.896], [4.574, 6.672, 20.323], [9.558, 5.588, 22.699], [0.348, 1.135, 15.556], [9.51, 0.546, 20.597], [9.57, 3.062, 22.896], [2.57, 1.589, 24.283], [2.354, 9.027, 13.458], [4.32, 5.544, 24.654], [3.06, 9.756, 18.895], [7.905, 4.504, 21.086], [0.8, 4.841, 21.007], [10.248, 5.236, 14.568], [3.132, 0.334, 13.004], [1.643, 10.136, 14.959], [7.54, 1.347, 20.04], [3.697, 7.531, 12.716], [10.258, 2.548, 14.167], [0.758, 8.547, 18.279], [8.431, 2.712, 18.35], [3.252, 0.062, 16.655], [10.222, 6.964, 16.58], [7.239, 6.596, 19.371], [7.289, 4.036, 16.723], [7.751, 6.154, 17.008], [5.083, 0.752, 14.959], [6.808, 9.319, 15.026], [3.939, 6.533, 15.672], [6.125, 3.874, 19.128], [2.316, 2.043, 15.981], [7.873, 10.02, 16.22], [5.726, 9.71, 12.689], [5.562, 2.741, 15.918], [4.196, 8.892, 14.846], [7.115, 5.496, 13.535], [4.029, 3.873, 17.1]]}, "structure_after_r2SCAN": {"cell_angstrom": [10.5, 10.5, 30.0], "elements": "Si O O O O O O Si O Si O O Si O Si Si O O O O O O O Si O Si Si Si O Si O O Si O Si O O O Si Si O O O O O O Si Si O O O O O O Si Si O O O O O Si Si O O O O Si O Si O Si O Hf Hf O Hf Hf Hf O O Hf Hf O O Hf Hf O Hf O O O O O O O Hf O Hf Hf O O O Hf O O O O O O Hf O O Hf O O O Hf O O O Hf O O O Hf O Hf O O O O O O O Hf Hf O Hf Hf O O O O O O O O O O Th Th Th O O O Th O O Th O O Ge O Th O Ge O", "tags": "000101010101000101100110101010011100000101101001111000110010110010111110122221212221221211212122211112212211221111111222222112211121212112212111111111111111111111111111", "positions_angstrom": [[4.192, 7.309, 6.41], [10.113, 2.678, 7.086], [5.676, 0.878, 5.288], [9.532, 10.441, 15.464], [7.445, 2.252, 6.794], [3.306, 5.015, 12.11], [2.158, 2.069, 6.565], [5.635, 10.07, 11.05], [2.629, 6.923, 6.183], [9.004, 5.688, 11.291], [1.363, 6.406, 8.511], [10.06, 6.61, 10.532], [7.486, 5.762, 8.745], [6.693, 7.176, 8.632], [5.198, 10.013, 6.107], [8.318, 0.298, 9.92], [8.448, 8.192, 6.544], [7.853, 5.218, 10.221], [0.743, 0.978, 10.157], [10.499, 6.681, 6.143], [5.989, 3.708, 5.42], [2.606, 2.425, 11.154], [0.63, 8.813, 9.608], [3.377, 1.341, 7.36], [2.075, 6.994, 10.871], [1.363, 6.176, 6.883], [9.666, 4.096, 13.678], [5.959, 2.256, 6.17], [4.591, 2.69, 12.723], [1.162, 3.162, 7.246], [6.44, 9.789, 7.128], [8.015, 8.778, 17.253], [0.884, 7.216, 9.83], [9.332, 10.303, 11.072], [8.837, 1.728, 7.391], [5.156, 6.067, 6.051], [8.263, 9.516, 8.947], [6.666, 4.734, 7.79], [5.213, 7.354, 9.248], [0.704, 6.36, 15.437], [4.788, 8.552, 5.504], [4.51, 0.702, 10.835], [4.574, 6.323, 10.296], [4.737, 2.256, 7.27], [6.919, 0.448, 10.649], [1.644, 3.34, 8.802], [6.424, 5.077, 6.196], [5.548, 9.914, 14.236], [8.034, 4.159, 14.013], [4.429, 4.586, 14.482], [8.212, 6.539, 12.458], [8.926, 6.031, 8.061], [8.643, 1.626, 8.998], [3.774, 10.405, 6.776], [3.708, 1.535, 11.951], [4.512, 4.299, 12.886], [4.245, 7.67, 8.008], [7.83, 5.786, 5.696], [5.359, 8.753, 10.159], [1.404, 4.589, 6.56], [7.536, 1.31, 16.708], [0.382, 9.996, 10.729], [8.938, 6.659, 6.551], [8.978, 0.225, 6.779], [2.306, 7.604, 19.552], [2.813, 1.052, 8.858], [1.778, 5.408, 16.26], [1.91, 2.014, 9.765], [9.737, 4.45, 12.07], [3.46, 6.523, 11.504], [9.785, 7.685, 19.704], [8.029, 9.513, 7.336], [4.934, 1.836, 17.585], [9.66, 1.958, 24.228], [4.412, 9.791, 23.127], [0.914, 8.352, 24.651], [6.161, 1.956, 24.228], [9.605, 5.796, 20.34], [9.66, 7.207, 24.227], [4.321, 9.933, 21.061], [2.662, 8.675, 22.834], [7.91, 9.794, 23.13], [2.662, 7.204, 24.224], [3.034, 8.242, 17.106], [0.908, 5.912, 24.593], [0.911, 4.541, 23.125], [1.891, 3.594, 17.289], [7.906, 5.914, 24.6], [2.816, 0.748, 20.343], [4.365, 4.574, 20.966], [7.912, 3.106, 24.654], [6.572, 6.411, 14.926], [6.162, 3.427, 22.838], [1.167, 10.689, 17.265], [7.912, 8.356, 24.654], [4.411, 8.353, 24.653], [7.91, 4.544, 23.128], [9.481, 10.183, 18.894], [8.01, 8.816, 19.31], [6.058, 0.538, 20.529], [4.602, 1.891, 20.402], [2.661, 3.424, 22.833], [4.409, 3.103, 24.652], [4.322, 8.27, 18.833], [7.906, 0.665, 24.602], [9.649, 0.705, 22.643], [2.531, 2.206, 18.843], [5.909, 4.99, 12.423], [0.914, 3.103, 24.652], [2.657, 0.7, 22.642], [2.746, 5.911, 20.488], [2.703, 4.74, 18.917], [9.266, 5.111, 18.495], [4.35, 3.373, 18.972], [10.121, 2.504, 19.81], [1.097, 9.47, 12.062], [5.362, 7.095, 17.405], [0.912, 9.791, 23.126], [9.66, 8.679, 22.839], [6.156, 0.704, 22.642], [0.908, 0.662, 24.595], [4.411, 4.542, 23.125], [2.658, 5.95, 22.641], [10.554, 2.793, 16.942], [6.038, 9.518, 19.11], [6.162, 7.204, 24.227], [6.155, 5.953, 22.641], [6.176, 5.587, 20.461], [0.977, 10.399, 20.828], [7.895, 9.859, 21.049], [4.412, 0.662, 24.598], [1.742, 7.353, 14.644], [6.162, 8.678, 22.839], [4.654, 6.963, 20.278], [9.649, 5.954, 22.642], [0.462, 1.303, 15.474], [9.622, 0.825, 20.534], [9.661, 3.429, 22.839], [2.661, 1.955, 24.225], [2.426, 9.113, 13.431], [4.411, 5.911, 24.597], [3.196, 10.04, 18.813], [7.985, 4.809, 21.052], [0.878, 5.129, 20.949], [10.28, 5.386, 14.51], [3.227, 0.408, 12.962], [1.741, 10.29, 14.904], [7.629, 1.626, 19.932], [3.732, 7.56, 12.713], [10.314, 2.698, 14.107], [0.83, 8.757, 18.167], [8.543, 2.922, 18.236], [3.363, 0.258, 16.558], [10.238, 7.134, 16.507], [7.349, 6.884, 19.366], [7.357, 4.218, 16.672], [7.763, 6.37, 16.968], [5.203, 0.875, 14.899], [6.929, 9.45, 14.951], [3.956, 6.624, 15.683], [6.203, 4.206, 19.061], [2.416, 2.243, 15.901], [7.972, 10.209, 16.13], [5.762, 9.741, 12.651], [5.666, 2.939, 15.794], [4.284, 9.016, 14.825], [7.139, 5.614, 13.478], [4.126, 4.162, 16.999]]}, "run_times": ["melt and quench of 2 cells with the learned potential PET-MAD, 64 runs (168 atoms): 3,576 to 6,918 s each on 4 vCPUs (AMD EPYC, Intel Xeon).", "r²SCAN relaxation, 127 runs (168 atoms): 183 to 1,219 s each on 16 vCPUs (AMD EPYC, Intel Xeon).", "HSE06 single point, 4 runs (168 atoms): 518 to 1,259 s each on 16 vCPUs (AMD EPYC, Intel Xeon)."]}